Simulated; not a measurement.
{"material": "amorphous Ga₁₈Te₈₂", "family": "selector and phase-change alloys", "design": {"base": "Te", "second": "Ga", "second_percent": 18, "third": null, "third_percent": 0, "fourth": null, "fourth_percent": 0}, "nominal_atomic_percent": {"Ga": 18.0, "Te": 82.0}, "method": "One cell of this glass. A learned potential (a NEP) made a melt of about 100 atoms at 1400 K. The DFT code then cooled it on r²SCAN+rVV10's own forces, from 1200 to 300 K at 14 K/ps under 0.3 GPa, at Γ, with large-core PAW datasets, a cutoff of 300 eV, a smearing of 0.15 eV, steps of 12 fs and a loose convergence of the electrons. It then relaxed the atoms and the volume at 0 K, with its usual datasets. One cell's values scatter about the glass's. The load was chosen to bring six trial glasses near their measured densities when a learned potential cooled them. So fast a quench leaves more disorder than a real glass has, and the composition may really crystallise or unmix. The DFT code calculated the cells in r²SCAN+rVV10 at Γ, without spin. A cell counts as relaxed if no force is over 0.15 eV/Å. A learned potential proposes how the ions follow a strain or a field, and directions in which it slides are pinned. That can leave one cell's modulus a fifth too high. The moduli are Voigt's averages, an upper bound. Neighbours are counted within 0.4 Å of the sum of their covalent radii but not across four-membered rings, and their means are over the atoms. The mean bond length averages each kind of bond's median. The formation energy is from the elements' crystals, in the same build and at the same cutoff but on their own k-meshes, with no correction. The electrons' responses are plain r²SCAN's. ε∞ and the Born charges are by perturbation theory, on a shifted 2×2×2 mesh. The spectrum is the DFT code's, of independent electrons on a 2×2×2 mesh, with the empty bands raised by HSE06's shift. Tauc's line is fitted where α is 100,000 to 400,000 per cm. The index is at 1550 nm, from that spectrum alone. The index leaves out the defects' absorption, below the Tauc gap or under 0.25 eV in r²SCAN. From that cut up to the foot of the range of Tauc's fit, or to 0.2 eV above the cut if that is higher, ε₂ is capped by a curve of Tauc's form, (1 − cut/E)², which is scaled to meet the spectrum there, so that ε₂ falls to zero with no step. That shape is a choice. The cut, and the share of ε₂ that the cap keeps, are the whole glass's. A nearly gapless cell's index can be a fifth from the others'. In plain r²SCAN this cell's gap is 0.71 eV at Γ, but 0.59 eV on the spectrum's mesh, so a gap at Γ overstates its band gap.", "check_against_measurements": "None of these values has been checked against measurements.", "atoms_in_the_cell": {"Ga": 18, "Te": 82}, "density_g_per_cm3": 5.416, "youngs_modulus_gpa": null, "mean_coordination": 2.72, "mean_bond_length_angstrom": 2.732, "formation_energy_ev_per_atom": -0.065, "static_dielectric_constant": 29.14, "refractive_index": 3.965, "tauc_gap_ev": 0.762, "bulk_modulus_gpa": null, "shear_modulus_gpa": null, "electronic_dielectric_constant": 14.141, "hse06_gap_between_levels_at_gamma_ev": 1.03, "failures": [], "structure_relaxed_by_dft": {"cubic_cell_side_angstrom": 15.316, "positions_angstrom": {"Ga": [[9.839, 1.433, 3.796], [13.66, 0.027, 4.507], [12.782, 7.974, 0.806], [11.394, 14.644, 0.757], [4.211, 1.605, 12.73], [7.525, 9.584, 5.683], [6.648, 6.112, 12.542], [4.203, 7.074, 7.165], [6.217, 11.096, 2.109], [13.665, 5.133, 2.042], [14.622, 14.983, 8.396], [3.988, 10.036, 4.844], [1.715, 7.176, 1.262], [10.719, 0.44, 7.288], [8.854, 12.484, 13.781], [11.915, 9.558, 4.532], [11.453, 5.31, 10.054], [10.039, 7.069, 13.42]], "Te": [[7.076, 12.042, 4.453], [2.492, 13.885, 10.473], [10.963, 3.008, 6.981], [13.088, 13.565, 2.516], [3.573, 11.023, 11.977], [6.608, 0.841, 6.365], [14.811, 6.419, 15.311], [15.231, 2.046, 7.377], [9.971, 11.942, 8.147], [2.117, 9.181, 9.482], [7.824, 6.835, 14.71], [7.443, 3.971, 1.928], [0.911, 0.539, 4.527], [4.014, 6.624, 13.116], [13.526, 9.795, 2.455], [6.647, 13.667, 13.047], [13.389, 9.871, 6.663], [8.738, 3.707, 4.374], [2.778, 15.18, 14.02], [1.132, 3.226, 15.147], [11.564, 4.98, 14.037], [10.985, 11.251, 10.576], [9.851, 14.919, 9.575], [13.068, 6.03, 8.103], [7.092, 7.121, 10.185], [7.339, 3.575, 12.189], [13.912, 14.596, 10.859], [15.267, 14.182, 0.836], [4.223, 12.12, 0.79], [6.122, 0.815, 10.865], [12.765, 14.111, 6.671], [14.024, 8.939, 11.698], [0.126, 9.709, 14.169], [14.501, 5.814, 4.391], [5.242, 9.499, 7.098], [2.564, 2.955, 11.262], [4.953, 14.148, 9.259], [5.406, 0.478, 3.912], [12.309, 2.225, 4.143], [9.096, 14.846, 5.449], [5.127, 3.188, 9.538], [4.981, 2.895, 2.723], [1.815, 5.882, 3.599], [11.254, 13.428, 13.804], [11.854, 1.268, 10.644], [1.467, 9.194, 4.468], [1.878, 13.817, 2.847], [12.477, 1.489, 14.839], [3.831, 5.828, 0.444], [9.495, 9.235, 7.343], [5.146, 8.751, 2.794], [2.923, 3.784, 6.059], [10.014, 7.397, 10.823], [10.343, 11.694, 4.079], [0.547, 1.543, 12.989], [15.147, 11.051, 9.859], [11.169, 6.142, 1.989], [5.47, 14.546, 0.095], [0.776, 7.252, 10.981], [9.694, 3.467, 9.456], [15.204, 11.467, 5.397], [10.64, 10.485, 1.501], [4.286, 12.605, 5.013], [4.857, 9.267, 13.688], [1.886, 9.785, 1.542], [1.574, 7.634, 7.066], [5.173, 5.327, 5.568], [8.562, 10.8, 11.783], [15.028, 4.341, 9.029], [1.269, 13.039, 8.038], [3.863, 1.628, 7.528], [11.493, 9.125, 14.153], [4.125, 6.594, 9.734], [13.279, 4.465, 11.8], [9.092, 0.298, 1.532], [1.386, 11.987, 13.492], [8.048, 10.688, 0.283], [9.965, 2.731, 0.049], [5.916, 2.666, 14.392], [14.294, 2.546, 1.549], [10.783, 7.189, 4.622], [7.63, 7.788, 3.823]]}}, "notes_on_the_results": {"why_null": "Values of youngs_modulus_gpa, bulk_modulus_gpa and shear_modulus_gpa that aren't known to be sound are left out."}, "run_times": ["melt and quench on a learned NEP in LAMMPS, and an anneal on PET-MAD-S 1.6, of which only 4 hot melts are used here, 6 runs (100 atoms): 613 to 1,410 s each on 4 vCPUs (AMD EPYC, Intel Xeon).", "r²SCAN+rVV10 dynamics in the DFT code, for one of a quench's four stages, 16 runs (100 atoms): 187 to 234 s each on one H100.", "r²SCAN+rVV10 relaxation, 4 runs (100 atoms): 162 to 267 s each on 8 vCPUs (AMD EPYC, Intel Xeon).", "r²SCAN optical spectrum and HSE06 levels in the DFT code, 4 runs (100 atoms): 218 to 626 s each on 16 vCPUs (AMD EPYC, Intel Xeon).", "r²SCAN+rVV10 elastic constants in the DFT code, with the ions' moves proposed by the learned potential PET-MAD-S 1.6, 4 runs (100 atoms): 201 to 632 s each on 16 vCPUs (AMD EPYC, Intel Xeon).", "r²SCAN response to a field in the DFT code, 3 runs (100 atoms): 23 to 26 s each on one H100.", "r²SCAN+rVV10 force constants in the DFT code, along moves proposed by the learned potential PET-MAD-S 1.6, 3 runs (100 atoms): 170 to 253 s each on 16 vCPUs (AMD EPYC, Intel Xeon)."]}